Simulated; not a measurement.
{"formula": "BaMgGa4", "space_group": "P6/mmm", "property": "electric field gradients and quadrupole couplings", "method": {"name": "r²SCAN", "program": "dft", "known_error": "In our tests on 74 crystals, 83 quadrupole couplings of various elements lay typically 10% from the measured ones, and within 25% four times in five, though small ones can be far off."}, "notes": ["The gradients are for atoms at rest. Vzz is the tensor's principal value of largest size. A coupling is the size of eQVzz/h, for the isotope's tabulated quadrupole moment Q (Stone, IAEA, INDC(NDS)-0833, 2021).", "The remaining notes are on the crystal's structure and ground state.", "The crystal lies 56 meV per atom above another structure of this formula, one from Alexandria in space group Pbam."], "caution": "Some of these results are doubtful; see the notes after them.", "values": {"sites": {"Ba": {"Vzz_1e21_V_per_m2": -3.53, "asymmetry": 0.0, "isotope": "137Ba", "quadrupole_coupling_size_MHz": 20.2, "highest_NQR_line_MHz": 10.1}, "Mg": {"Vzz_1e21_V_per_m2": 0.16, "asymmetry": 0.0, "isotope": "25Mg", "quadrupole_coupling_size_MHz": 0.782, "highest_NQR_line_MHz": 0.235}, "Ga": {"Vzz_1e21_V_per_m2": 3.28, "asymmetry": 0.0, "Vzz_axis": "along c (towards a neighbouring Ga)", "isotope": "69Ga", "quadrupole_coupling_size_MHz": 13.6, "highest_NQR_line_MHz": 6.78}}}, "structure": {"cell": {"a": 4.554, "c": 7.644}, "sites": [["Ba", "1a", 0, 0, 0], ["Mg", "1b", 0, 0, 0.5], ["Ga", "4h", "1/3", "2/3", 0.3144]], "relaxed_in": "r²SCAN", "starting_structure": "a calculated one from the Alexandria database"}, "ground_state": {"method": "r²SCAN", "program": "dft", "energy_above_hull_meV_per_atom": 56, "magnetic_order": "none"}, "notes_on_the_results": {"notes": ["At Ga, a coarser mesh of k-points changes the gradient by 6%.", "By Löwdin's projections, Ga's p orbital along the axis of Vzz holds 0.71 electrons, and the two across it 0.79 each on average. These counts move charge from anions to cations, so they compare only between sites with like neighbours, and to about 0.03 electron. In our tests an imbalance of under 0.2 electron followed the gradient poorly.", "At Ba and Mg, a coarser mesh of k-points may change the gradient by up to a quarter, or by 0.04 × 10²¹ V/m² where it is small."]}, "run_times": {"this_property": ["r²SCAN single point with electric field gradients (6 atoms, 3,564 k-points): 6 s on 16 vCPUs (AMD EPYC).", "r²SCAN single point with electric field gradients (6 atoms, 1,764 k-points): 20 s on 4 vCPUs (Intel Xeon).", "r²SCAN single point (6 atoms, 847 k-points): 17 s on 4 vCPUs (Intel Xeon).", "Together these used 4.1 vCPU-minutes."]}}